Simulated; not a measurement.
{"formula": "PbZrO3", "space_group": "Amm2", "property": "electronic permittivity and Born charges", "method": {"name": "HSE06 perturbation theory, with the ions held, on the structure from r²SCAN", "program": "dft", "known_error": "In our tests of HSE06 on 19 crystals without moments, the electronic permittivity was typically 2% from the measured one, and at worst 35% too low."}, "notes": ["The indices and the reflectance, at normal incidence, hold well below the gap and above the vibrations, and the polarisability is by Clausius and Mossotti's relation. A single permittivity is a mean over directions, and the single index and the reflectance follow from the mean electronic permittivity. The principal indices are listed lowest first, and the birefringence is their spread.", "Tensors have x along a and y in the plane of a and b, and a Born tensor is that of the atom at its site's listed position, with a row for each direction of the field. An element's sites are numbered in the structure's order.", "The values leave out spin–orbit coupling.", "The remaining notes are on the crystal's structure and ground state.", "A real form can lie above another if it is made at high pressure or temperature. DFT can also misrank two forms, as r²SCAN puts rutile above anatase, and hcp Co above bcc.", "The gap in r²SCAN is typically 20 to 30% too narrow, by our tests.", "With spin–orbit coupling a gap in r²SCAN is usually too narrow, so it needn't be nearer the real one than the gap without."], "caution": "Some of these results are doubtful; see the notes after them.", "values": {"electronic_permittivity": 5.16, "refractive_index": 2.27, "principal_refractive_indices": [2.229, 2.279, 2.304], "birefringence": 0.074, "reflectance_below_the_gap": 0.151, "electronic_polarisability_Å3_per_formula_unit": 10.2, "electronic_permittivity_tensor": [[5.31, 0, 0], [0, 5.19, 0], [0, 0, 4.97]], "born_charges_e": [{"site": "Pb", "mean": 3.39, "tensor": [[3.89, 0, 0], [0, 3.16, 0], [0, 0, 3.12]]}, {"site": "Zr", "mean": 5.61, "tensor": [[5.46, 0, 0], [0, 5.94, 0], [0, 0, 5.44]]}, {"site": "O1", "mean": -2.98, "tensor": [[-4.37, 0, 0], [0, -1.95, 0], [0, 0, -2.63]]}, {"site": "O2", "mean": -3.01, "tensor": [[-2.49, 0, 0], [0, -3.57, 1.15], [0, 1.17, -2.97]]}]}, "measured": ["Measured on PbZrO3 (Pbam): electronic permittivity 4.8.", "Measured on PbZrO3 (Pbam): refractive index 2.18 (at 589 nm, middle principal value).", "Measured on PbZrO3 (Pbam): refractive index 2.2 (at 589 nm, greatest principal value)."], "structure": {"cell": {"a": 4.134, "b": 5.894, "c": 6.024}, "sites": [["Pb", "2a", 0, 0, 0], ["Zr", "2b", 0.5, 0, 0.4408], ["O", "2a", 0, 0, 0.3889], ["O", "4e", 0.5, 0.2342, 0.1517]], "relaxed_in": "r²SCAN", "starting_structure": "a calculated one from the Materials Project"}, "ground_state": {"method": "r²SCAN", "program": "dft", "energy_above_hull_meV_per_atom": 41, "magnetic_order": "none"}, "notes_on_the_results": {"notes": ["The structure's stability wasn't tested in HSE06. In r²SCAN a vibration at Γ is imaginary, at 79i cm⁻¹.", "The remaining notes are on the crystal's structure and ground state.", "Another structure of this formula, a measured one (COD 2003071) in space group Pbam, lies 7 meV per atom below the crystal."]}, "run_times": {"this_property": ["HSE06 single point (5 atoms, 32 k-points): 8 s on 16 vCPUs (Intel Xeon).", "HSE06 DFPT permittivity and Born charges with their ground state (5 atoms, 32 k-points, 32-point k-mesh for the field's response in a reduced basis, 3×3×3 k-mesh for the exact exchange in that response): 2.5 min on 16 vCPUs (AMD EPYC).", "Together these used 42 vCPU-minutes."]}}